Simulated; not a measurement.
{"formula": "Na5Li3Ti2S8", "space_group": "C2/c", "property": "relaxed structure and formation energy", "method": {"name": "r²SCAN", "program": "dft", "known_error": "On compounds other than oxides and halides in our tests, it missed measured formation enthalpies by 0.06 eV per atom and volumes by 1.6% on average. Its competing phases and elements may have used any of our builds. Put on one zero, their energies agreed within 0.13 meV per atom in nine of ten, but about one magnetic run in fifty ended in another state."}, "notes": ["A learned potential took the relaxation's first steps, and DFT finished it. No distortion of lower symmetry was looked for, except any that an order of spins or orbitals brings, so the crystal may be unstable against one.", "The hull is built from a list of measured and predicted phases of these elements, in the same method. Most of those were relaxed by a learned potential and then loosely by DFT, which in a few left the potential's cell as it was.", "In our tests the cohesive energies of 22 transition metals missed by 0.4 eV per atom on average, and a compound carries its elements' errors in proportion.", "A label such as Na1 counts that element's sites, in the structure's order.", "Our list of phases has no other structure of this formula, so none was compared.", "The gap in r²SCAN is typically 20 to 30% too narrow, by our tests."], "values": {"formation_energy_eV_per_atom": -1.508, "energy_above_hull_meV_per_atom": 0, "cohesive_energy_eV_per_atom": 3.9, "band_gap_eV": 2.61, "gap_is_direct": false, "least_direct_gap_eV": 2.69, "density_g_per_cm3": 2.17, "volume_Å3_per_atom": 20.7, "magnetic_order": "none", "dimensions_of_bonding": 3, "is_polar": false, "nearest_neighbours_Å": {"Ti–S": 2.24, "Li–S": 2.4, "Na–S": 2.77}, "neighbours": {"Na1": "6 S (2 at 2.77, 2 at 2.91 and 2 at 2.99 Å) [NaS₆ octahedron, angles 81 to 107°]", "Na2": "6 S at 2.78 to 3.18 Å [NaS₆ octahedron, uneven bonds, angles 78 to 101°]", "Na3": "6 S at 2.82 to 3.36 Å and 1 Li at 3.29 Å [NaS₆ octahedron, uneven bonds, angles 74 to 108°]", "Li1": "6 S (2 at 2.50, 2 at 2.89 and 2 at 2.90 Å, the nearest two 180° apart) [LiS₆ octahedron, uneven bonds, angles 86 to 94°]", "Li2": "4 S at 2.40 to 2.50 Å [LiS₄ tetrahedron, angles 94 to 118°]", "Ti": "4 S (1 at 2.24, 1 at 2.26 and 2 at 2.28 Å) [TiS₄ tetrahedron, angles 105 to 112°]", "S1": "1 Ti at 2.24 Å, 2 Li at 2.40 and 2.89 Å and 3 Na (1 at 2.78, 1 at 2.82 and 1 at 2.91 Å)", "S2": "1 Ti at 2.28 Å, 1 Li at 2.50 Å and 5 Na at 2.84 to 3.36 Å", "S3": "1 Ti at 2.28 Å, 2 Li at 2.43 and 2.90 Å and 4 Na at 2.95 to 3.18 Å", "S4": "1 Ti at 2.26 Å, 2 Li at 2.44 and 2.50 Å and 3 Na (1 at 2.77, 1 at 2.87 and 1 at 3.00 Å)"}, "shortest_distances_of_other_pairs_Å": {"Li–Ti": 3.03, "Li–Li": 3.35, "Na–Na": 3.41, "Na–Ti": 3.42}, "lowest_mixture_of_other_formulas": [{"formula": "Na2TiS3", "space_group": "C2/m", "share_of_atoms": 0.5, "formation_energy_eV_per_atom": -1.505, "structure_is_by_analogy": true}, {"formula": "Li2S", "space_group": "Fm-3m", "share_of_atoms": 0.25, "formation_energy_eV_per_atom": -1.511, "structure_is_from": "the Materials Project"}, {"formula": "Na4TiS4", "space_group": "P-1", "share_of_atoms": 0.25, "formation_energy_eV_per_atom": -1.463, "structure_is_by_analogy": true}], "energy_above_that_mixture_meV_per_atom": -13}, "structure": {"cell": {"a": 17.586, "b": 9.64, "c": 12.101, "beta": 133.39}, "sites": [["Na", "4e", 0, 0.5082, 0.25], ["Na", "8f", 0.0998, 0.0139, 0.7345], ["Na", "8f", 0.1476, 0.2541, 0.5169], ["Li", "4c", 0.25, 0.25, 0], ["Li", "8f", 0.193, 0.4986, 0.7589], ["Ti", "8f", 0.0838, 0.2649, 0.0326], ["S", "8f", 0.0859, 0.2965, 0.6766], ["S", "8f", 0.1147, 0.2802, 0.2487], ["S", "8f", 0.1287, 0.0537, 0.0075], ["S", "8f", 0.1789, 0.4374, 0.0502]], "relaxed_in": "r²SCAN", "before_relaxation": {"source": "a calculated one from the Materials Project", "space_group": "C2/c", "cell": {"a": 17.707, "b": 9.71, "c": 12.177, "beta": 133.4}, "sites": [["Na", "4e", 0, 0.5081, 0.25], ["Na", "8f", 0.0997, 0.0135, 0.7345], ["Na", "8f", 0.1464, 0.2541, 0.516], ["Li", "4c", 0.25, 0.25, 0], ["Li", "8f", 0.1927, 0.4988, 0.7582], ["Ti", "8f", 0.0837, 0.2648, 0.0323], ["S", "8f", 0.0858, 0.2961, 0.6767], ["S", "8f", 0.1143, 0.2807, 0.2478], ["S", "8f", 0.1291, 0.0544, 0.0081], ["S", "8f", 0.1787, 0.4369, 0.0497]]}}, "notes_on_the_results": {"notes": ["Through its 6 S, Na1 shares faces with 2 Na, edges with 4 Li and 2 Ti, and corners with 10 Na (Na–S–Na 122 to 146°), 2 Li and 2 Ti. Through its 6 S, Na2 shares a face with 1 Li, edges with 6 Na, 1 Li and 2 Ti, and corners with 5 Na (Na–S–Na 122 to 156°), 6 Li and 2 Ti. Through its 6 S, Na3 shares a face with 1 Na, edges with 6 Na, 2 Li and 1 Ti, and corners with 4 Na (Na–S–Na 125 to 169°), 5 Li and 4 Ti. Through its 6 S, Li1 shares faces with 2 Na, edges with 2 Na, 2 Li and 2 Ti, and corners with 10 Na, 2 Li (Li–S–Li 136°) and 2 Ti. Through its 4 S, Li2 shares edges with 4 Na, 1 Li and 1 Ti, and corners with 7 Na, 1 Li (Li–S–Li 136°) and 2 Ti. Through its 4 S, Ti shares edges with 4 Na and 2 Li, and corners with 7 Na and 3 Li.", "The formation energy is relative to bcc Na, bcc Li, ω-Ti (lower in r²SCAN than its usual form) and orthorhombic S₈.", "The relaxed crystal is itself among the listed phases, one from the Materials Project, and the Materials Project or the COD lists a sample in its space group.", "No moments survive from a start with parallel spins.", "The band gap is indirect, from Γ to the zone-boundary point k = (1, 0, 0). The least direct gap lies at the zone-boundary point k = (1, 0, 0). Here k is in the reciprocal axes of the conventional cell."]}, "run_times": {"relaxation_and_ground_state": ["The learned potential PET-MAD, first guess at the structure, which DFT may not use (36 atoms): 11 s on 4 vCPUs (AMD EPYC).", "r²SCAN single point, 2 runs (36 atoms): 19 s (16 k-points, spin-polarised) and 24 s (72 k-points) on 16 vCPUs (AMD EPYC).", "r²SCAN relaxation (36 atoms, 16 k-points, 4 steps): 13 s on 16 vCPUs (AMD EPYC).", "r²SCAN single point with band energies, 2 runs (36 atoms, 16 k-points): 14 s (bands at 11 k-points) and 22 s (bands at 46 k-points) on 16 vCPUs (AMD EPYC).", "Together these used 25 vCPU-minutes."]}}